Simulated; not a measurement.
{"formula": "RbZn4(BO3)3", "space_group": "P2/c", "property": "point defect", "of": {"defect": "N on O's site", "site": ["O", "4g", 0.2737, 0.2956, 0.0378]}, "method": {"name": "HSE06 supercell at one k-point, with the atoms held where r²SCAN left them after a search in PBEsol, and corrected for its size", "program": "VASP 6.6.1, with our DFT code for the band gap and the permittivities, and pydefect 0.10.1 for the correction"}, "notes": ["Each charge's spin was chosen at a k-point that splits degenerate levels, and in PBEsol unless another came close there, so a higher one may be the true one. Only the nearest neighbours are listed, so longer bonds may be left out.", "The remaining notes are on the crystal's structure and ground state.", "The gap in r²SCAN is typically 20 to 30% too narrow, by our tests."], "caution": "Some of these results are doubtful; see the notes after them.", "values": {"host_band_gap_eV": 4.76, "stable_charges": [1, 0, -1], "transition_levels": [{"charges": "+1/0", "above_valence_band_eV": 0.25, "below_conduction_band_eV": 4.52}, {"charges": "0/-1", "above_valence_band_eV": 2.2, "below_conduction_band_eV": 2.56}]}, "structure": {"cell": {"a": 6.854, "b": 5, "c": 12.696, "beta": 92.46}, "sites": [["Rb", "2e", 0, 0.2289, 0.25], ["Zn", "4g", 0.209, 0.3348, 0.5609], ["Zn", "4g", 0.487, 0.1494, 0.1246], ["B", "2f", 0.5, 0.6538, 0.25], ["B", "4g", 0.1897, 0.1531, 0.9535], ["O", "2f", 0.5, 0.3773, 0.25], ["O", "4g", 0.0436, 0.2525, 0.8914], ["O", "4g", 0.2628, 0.1057, 0.4381], ["O", "4g", 0.2737, 0.2956, 0.0378], ["O", "4g", 0.4065, 0.2087, 0.669]], "relaxed_in": "r²SCAN", "starting_structure": "a measured one from the Crystallography Open Database"}, "ground_state": {"method": "r²SCAN", "program": "our DFT code", "energy_above_hull_meV_per_atom": 4, "magnetic_order": "none"}, "notes_on_the_results": {"notes": ["Charges from +1 to −1 were calculated, in a supercell of 68 atoms whose images lie 8.5 Å apart. There, at one mean-value k-point, away from Γ, VASP relaxed twelve defect structures with PBEsol, and then, with r²SCAN, the best at each charge that the defect held. A relaxation stops, often at its first step in the second functional, once it is predicted to gain under 4 meV more in the first or 8 meV in the second, and that gain is counted. One that runs out of steps may have up to 50 meV left. The size correction (after Kumagai and Oba) uses a static permittivity of 6.7 to 8.2 by axis. Of three sites it is on the one that is lowest at a charge of −1, by 0.11 and 1.03 eV in PBEsol. Its other charges were started only there, and on another site its levels may differ. Of the five sites that O has, only three were calculated.", "VASP then ran HSE06 on three of the defect's structures and on the perfect cell, with the atoms held. Those are the states that were stable in r²SCAN or might become so, and the hybrid hasn't tested any other charge. The valence-band top is the perfect cell's highest level, moved by r²SCAN's step from its k-point to the true top, and the gap of 4.8 eV is HSE06's by our DFT code.", "As the Fermi level rises through the gap, the defect's charge goes from +1 to 0, then −1. (+1/0) lies 0.25 eV above the valence-band top and 4.52 eV below the conduction-band bottom. (0/−1) lies 2.20 eV above the valence-band top and 2.56 eV below the conduction-band bottom.", "Counting from the valence-band top, the study from r²SCAN's energies, in the same gap, has (+1/0) at 0.78 eV; (0/−1) at 2.26 eV.", "At a charge of −1, it has 1 B at 1.40 Å and 2 Zn at 1.88 Å, where O had 1 B at 1.39 Å and 2 Zn at 1.93 Å. At a charge of 0, with one unpaired electron and 76% of the atoms' spin on one N, it has 1 B at 1.47 Å and 2 Zn at 1.92 Å, where O had 1 B at 1.39 Å and 2 Zn at 1.93 Å. At a charge of +1, with two unpaired electrons and 52% of the atoms' spin on one N, it has 1 B at 1.48 Å and 2 Zn at 1.95 to 1.97 Å, where O had 1 B at 1.39 Å and 2 Zn at 1.93 Å.", "At a charge of +1, HSE06 leaves a force of 1.1 eV/Å, net of any in the perfect cell, on an atom, so that state might gain up to some tenths of an eV by relaxing.", "In the study in r²SCAN, the last hole at a charge of +1 is bound hardly more deeply, if at all, than one that traps itself in the perfect crystal, which gains 0.70 eV with its self-interaction avoided. So it may belong or pass to the host, and that charge may not be stable. HSE06 often makes so wide a gap too narrow, by a few tenths of an eV or, in the widest, by over 2 eV, so levels may lie further from one edge or both than is given, and one just inside the true gap may be missed."], "on_the_method": {"known_error": "Only two deep acceptors' levels were checked, which were 0.06 and 0.13 eV deeper than measured."}}, "run_times": {"this_property": ["Our DFT code, r²SCAN single point (34 atoms, 24 k-points): 45 s on 4 vCPUs (Intel Xeon).", "Our DFT code, HSE06 single point with band energies (34 atoms, 18 k-points, bands at 1 k-point): 2.6 min on 16 vCPUs (Intel Xeon).", "Our DFT code, r²SCAN single point with band energies (34 atoms, 50 k-points, bands at 4 k-points): 18 s on 16 vCPUs (Intel Xeon).", "Our DFT code, r²SCAN DFPT Γ-point phonons, permittivity and Born charges with their ground state (34 atoms, 24 k-points, further k-points of its own for the field's response): 3.3 min on 16 vCPUs (Intel Xeon).", "pydefect, finite-size charge corrections, 13 runs: 2 to 3 s each on 4 vCPUs (AMD EPYC), summing to 32 s.", "Its runs, timed or not, include those on the perfect crystal, and the semilocal search for the defect's structures."]}}